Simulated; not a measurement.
{"series": "recombinative desorption, as the site's atoms change (reaction: F* + H* → HF(g); crystal: Ge; face: (001)-2×1; cover of the other sites: H; site: the two atoms of one dimer)", "what_changes": "the site's atoms", "about": "These values are gathered from the members' own records, and the series may have further members that aren't given here. A pair of members is compared in the methods that have both. The methods disagree on it if two put it in opposite orders, each by more than any stated margin, and it's otherwise too close to tell if one is within that margin. Signs are counted likewise. A percentage is null where the mean size is within the margin. Agreement between methods doesn't show that they're right.", "quantities": [{"quantity": "the barrier from the lowest earlier minimum on the surface to the saddle, in eV", "methods_and_checks": ["Plane-wave PAW DFT on slabs in the DFT code, with no zero-point terms. A learned potential proposed the structures, r²SCAN+rVV10 converged them, and any other method is a single point on those. This sort of step missed our check against measurements. Against 6 measured barriers to the desorption of H₂ from Si, Ge and diamond, and of HCl and HBr from Ge, with zero-point terms added and the lowest of our mechanisms for each, r²SCAN+rVV10 was off by 0.33 eV on average (15% of their mean size), and too high in 4. On the same structures the error was 0.34 eV (15%) in HSE06-D3(BJ), 0.43 eV (19%) in rev-vdW-DF2, 0.49 eV (21%) in RPBE. Of 8 differences over 0.3 eV between those cases, r²SCAN+rVV10 had the right sign in 8, and was off by 0.63 eV (39%) on average. Most of the references rest on desorption peaks with an assumed prefactor, and are uncertain by about 15%. The largest misses, on diamond, are each for one mechanism. RPBE has no dispersion term, so can put a state that dispersion binds, as it does a large adsorbed molecule, far too high. The methods' agreement is therefore also counted without it. A value “on a cluster” is a hybrid's on the slab, corrected to the named method on a cluster that is cut from it, and so isn't independent of that hybrid's."], "members": [{"member": "at the two atoms of one dimer (Ge–F and Ge–H)", "r²SCAN+rVV10": 1.78, "HSE06-D3(BJ)": 1.82, "rev-vdW-DF2": 1.53, "RPBE": 1.61, "ωB97M-V on a cluster": 1.97}, {"member": "at the two atoms of one dimer (Ge–F and Sn–H)", "r²SCAN+rVV10": 1.67, "HSE06-D3(BJ)": 1.76, "rev-vdW-DF2": 1.43, "RPBE": 1.53, "ωB97M-V on a cluster": 1.93}], "agreement": {"margin": 0.03, "all methods but RPBE and ωB97M-V on a cluster": {"on_each_member's_sign": {"agree": 2, "disagree": 0}, "on_each_pair's_order": {"agree": 1, "disagree": 0}}, "all methods": {"on_each_member's_sign": {"agree": 2, "disagree": 0}, "on_each_pair's_order": {"agree": 1, "disagree": 0}}, "HSE06-D3(BJ) against r²SCAN+rVV10": {"on_each_member's_sign": {"agree": 2, "disagree": 0}, "on_each_pair's_order": {"agree": 1, "disagree": 0}, "mean_difference": 0.065, "mean_absolute_difference_as_percent_of_the_mean_size": 3.8, "mean_absolute_difference_in_changes_between_members_as_percent_of_their_mean_size": 45.5}, "rev-vdW-DF2 against r²SCAN+rVV10": {"on_each_member's_sign": {"agree": 2, "disagree": 0}, "on_each_pair's_order": {"agree": 1, "disagree": 0}, "mean_difference": -0.245, "mean_absolute_difference_as_percent_of_the_mean_size": 14.2, "mean_absolute_difference_in_changes_between_members_as_percent_of_their_mean_size": 9.1}, "RPBE against r²SCAN+rVV10": {"on_each_member's_sign": {"agree": 2, "disagree": 0}, "on_each_pair's_order": {"agree": 1, "disagree": 0}, "mean_difference": -0.155, "mean_absolute_difference_as_percent_of_the_mean_size": 9.0, "mean_absolute_difference_in_changes_between_members_as_percent_of_their_mean_size": 27.3}, "ωB97M-V on a cluster against r²SCAN+rVV10": {"on_each_member's_sign": {"agree": 2, "disagree": 0}, "on_each_pair's_order": {"agree": 1, "disagree": 0}, "mean_difference": 0.225, "mean_absolute_difference_as_percent_of_the_mean_size": 13.0, "mean_absolute_difference_in_changes_between_members_as_percent_of_their_mean_size": 63.6}}}, {"quantity": "the largest rise on the whole way from the reactants to the products, any desorption included, in eV", "methods_and_checks": ["Plane-wave PAW DFT on slabs in the DFT code, with no zero-point terms. A learned potential proposed the structures, r²SCAN+rVV10 converged them, and any other method is a single point on those. This sort of step missed our check against measurements. Against 6 measured barriers to the desorption of H₂ from Si, Ge and diamond, and of HCl and HBr from Ge, with zero-point terms added and the lowest of our mechanisms for each, r²SCAN+rVV10 was off by 0.33 eV on average (15% of their mean size), and too high in 4. On the same structures the error was 0.34 eV (15%) in HSE06-D3(BJ), 0.43 eV (19%) in rev-vdW-DF2, 0.49 eV (21%) in RPBE. Of 8 differences over 0.3 eV between those cases, r²SCAN+rVV10 had the right sign in 8, and was off by 0.63 eV (39%) on average. Most of the references rest on desorption peaks with an assumed prefactor, and are uncertain by about 15%. The largest misses, on diamond, are each for one mechanism. RPBE has no dispersion term, so can put a state that dispersion binds, as it does a large adsorbed molecule, far too high. The methods' agreement is therefore also counted without it. A value “on a cluster” is a hybrid's on the slab, corrected to the named method on a cluster that is cut from it, and so isn't independent of that hybrid's."], "members": [{"member": "at the two atoms of one dimer (Ge–F and Ge–H)", "r²SCAN+rVV10": 1.78, "HSE06-D3(BJ)": 1.82, "rev-vdW-DF2": 1.53, "RPBE": 1.61, "ωB97M-V on a cluster": 1.97}, {"member": "at the two atoms of one dimer (Ge–F and Sn–H)", "r²SCAN+rVV10": 1.67, "HSE06-D3(BJ)": 1.76, "rev-vdW-DF2": 1.43, "RPBE": 1.53, "ωB97M-V on a cluster": 1.93}], "agreement": {"margin": 0.03, "all methods but RPBE and ωB97M-V on a cluster": {"on_each_member's_sign": {"agree": 2, "disagree": 0}, "on_each_pair's_order": {"agree": 1, "disagree": 0}}, "all methods": {"on_each_member's_sign": {"agree": 2, "disagree": 0}, "on_each_pair's_order": {"agree": 1, "disagree": 0}}, "HSE06-D3(BJ) against r²SCAN+rVV10": {"on_each_member's_sign": {"agree": 2, "disagree": 0}, "on_each_pair's_order": {"agree": 1, "disagree": 0}, "mean_difference": 0.065, "mean_absolute_difference_as_percent_of_the_mean_size": 3.8, "mean_absolute_difference_in_changes_between_members_as_percent_of_their_mean_size": 45.5}, "rev-vdW-DF2 against r²SCAN+rVV10": {"on_each_member's_sign": {"agree": 2, "disagree": 0}, "on_each_pair's_order": {"agree": 1, "disagree": 0}, "mean_difference": -0.245, "mean_absolute_difference_as_percent_of_the_mean_size": 14.2, "mean_absolute_difference_in_changes_between_members_as_percent_of_their_mean_size": 9.1}, "RPBE against r²SCAN+rVV10": {"on_each_member's_sign": {"agree": 2, "disagree": 0}, "on_each_pair's_order": {"agree": 1, "disagree": 0}, "mean_difference": -0.155, "mean_absolute_difference_as_percent_of_the_mean_size": 9.0, "mean_absolute_difference_in_changes_between_members_as_percent_of_their_mean_size": 27.3}, "ωB97M-V on a cluster against r²SCAN+rVV10": {"on_each_member's_sign": {"agree": 2, "disagree": 0}, "on_each_pair's_order": {"agree": 1, "disagree": 0}, "mean_difference": 0.225, "mean_absolute_difference_as_percent_of_the_mean_size": 13.0, "mean_absolute_difference_in_changes_between_members_as_percent_of_their_mean_size": 63.6}}}, {"quantity": "the reaction energy, in eV", "methods_and_checks": ["Plane-wave PAW DFT on slabs in the DFT code, with no zero-point terms. A learned potential proposed the structures, r²SCAN+rVV10 converged them, and any other method is a single point on those. This sort of step missed our check against measurements. Against 6 measured barriers to the desorption of H₂ from Si, Ge and diamond, and of HCl and HBr from Ge, with zero-point terms added and the lowest of our mechanisms for each, r²SCAN+rVV10 was off by 0.33 eV on average (15% of their mean size), and too high in 4. On the same structures the error was 0.34 eV (15%) in HSE06-D3(BJ), 0.43 eV (19%) in rev-vdW-DF2, 0.49 eV (21%) in RPBE. Of 8 differences over 0.3 eV between those cases, r²SCAN+rVV10 had the right sign in 8, and was off by 0.63 eV (39%) on average. Most of the references rest on desorption peaks with an assumed prefactor, and are uncertain by about 15%. The largest misses, on diamond, are each for one mechanism. RPBE has no dispersion term, so can put a state that dispersion binds, as it does a large adsorbed molecule, far too high. The methods' agreement is therefore also counted without it. A value “on a cluster” is a hybrid's on the slab, corrected to the named method on a cluster that is cut from it, and so isn't independent of that hybrid's."], "members": [{"member": "at the two atoms of one dimer (Ge–F and Ge–H)", "r²SCAN+rVV10": 1.8, "HSE06-D3(BJ)": 1.63, "rev-vdW-DF2": 1.39, "RPBE": 1.19, "ωB97M-V on a cluster": 1.8}, {"member": "at the two atoms of one dimer (Ge–F and Sn–H)", "r²SCAN+rVV10": 1.4, "HSE06-D3(BJ)": 1.23, "rev-vdW-DF2": 1.0, "RPBE": 0.8, "ωB97M-V on a cluster": 1.43}], "agreement": {"margin": 0.03, "all methods but RPBE and ωB97M-V on a cluster": {"on_each_member's_sign": {"agree": 2, "disagree": 0}, "on_each_pair's_order": {"agree": 1, "disagree": 0}}, "all methods": {"on_each_member's_sign": {"agree": 2, "disagree": 0}, "on_each_pair's_order": {"agree": 1, "disagree": 0}}, "HSE06-D3(BJ) against r²SCAN+rVV10": {"on_each_member's_sign": {"agree": 2, "disagree": 0}, "on_each_pair's_order": {"agree": 1, "disagree": 0}, "mean_difference": -0.17, "mean_absolute_difference_as_percent_of_the_mean_size": 10.6, "mean_absolute_difference_in_changes_between_members_as_percent_of_their_mean_size": 0.0}, "rev-vdW-DF2 against r²SCAN+rVV10": {"on_each_member's_sign": {"agree": 2, "disagree": 0}, "on_each_pair's_order": {"agree": 1, "disagree": 0}, "mean_difference": -0.405, "mean_absolute_difference_as_percent_of_the_mean_size": 25.3, "mean_absolute_difference_in_changes_between_members_as_percent_of_their_mean_size": 2.5}, "RPBE against r²SCAN+rVV10": {"on_each_member's_sign": {"agree": 2, "disagree": 0}, "on_each_pair's_order": {"agree": 1, "disagree": 0}, "mean_difference": -0.605, "mean_absolute_difference_as_percent_of_the_mean_size": 37.8, "mean_absolute_difference_in_changes_between_members_as_percent_of_their_mean_size": 2.5}, "ωB97M-V on a cluster against r²SCAN+rVV10": {"on_each_member's_sign": {"agree": 2, "disagree": 0}, "on_each_pair's_order": {"agree": 1, "disagree": 0}, "mean_difference": 0.015, "mean_absolute_difference_as_percent_of_the_mean_size": 0.9, "mean_absolute_difference_in_changes_between_members_as_percent_of_their_mean_size": 7.5}}}]}